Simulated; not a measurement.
{"formula": "Cd2(SO4)(OH)2", "space_group": "C2/c", "property": "point defect", "of": {"defect": "Li on Cd's site"}, "method": {"name": "r²SCAN supercell at one k-point, searched from several starting structures in PBEsol, relaxed in VASP, given its energies by single points in our DFT code, corrected for its size, and set against HSE06's band edges", "program": "VASP 6.6.1 for the supercells' structures, with our DFT code for their energies, our DFT code for the band edges and the permittivity, and pydefect 0.10.1 for the correction", "known_error": "Twenty-four acceptors' levels were 0.26 eV from measured ones on average, and mostly too deep, and localised holes were up to 0.8 eV too deep; formation energies were 0.5 eV off for Schottky and Frenkel pairs, nearly all in halides, and a like calculation of neutral oxygen vacancies was 0.8 eV off. All those tests but the oxygen vacancies' had VASP's energies for the supercells, and not our DFT code's. The cells weren't relaxed again in our DFT code, which would usually change the energies only slightly. A capture's relaxation and emission peak are more sensitive to that."}, "notes": ["Charges from +1 to −1 were calculated, in a supercell of 88 atoms whose images lie 10.1 Å apart. There, at one mean-value k-point, away from Γ, VASP relaxed ten defect structures with PBEsol, and then, with r²SCAN, the best at each charge that the defect held. A relaxation stops, often at its first step in the second functional, once it is predicted to gain under 4 meV more in the first or 8 meV in the second, and that gain is counted. One that runs out of steps may have up to 50 meV left. The size correction (after Kumagai and Oba) uses a static permittivity of 7.0 to 8.1 by axis.", "The remaining notes are on the crystal's structure and ground state.", "The gap in r²SCAN is typically 20 to 30% too narrow, by our tests."], "caution": "Some of these results are doubtful; see the notes after them.", "structure": {"cell": {"a": 11.602, "b": 7.753, "c": 6.485, "beta": 116.74}, "sites": [["Cd", "8f", 0.2487, 0.0974, 0.1866], ["H", "8f", 0.0904, 0.1398, 0.6931], ["S", "4e", 0, 0.3132, 0.25], ["O", "8f", 0.0417, 0.2056, 0.108], ["O", "8f", 0.1093, 0.4248, 0.4058], ["O", "8f", 0.1816, 0.1335, 0.7995]], "relaxed_in": "r²SCAN", "starting_structure": "a calculated one from the Materials Project"}, "values": {"host_band_gap_eV": 4.57, "stable_charges": [0, -1], "further_charges_may_be_stable": true, "transition_levels": [{"charges": "0/-1", "above_valence_band_eV": 1.6, "below_conduction_band_eV": 2.97, "kind": "hole localised at the defect"}], "formation_energy_with_fermi_level_at_valence_band_top_eV": {"+1": null, "0": 1.95, "-1": 3.55}, "formation_energy_with_fermi_level_in_mid_gap_eV": 1.27, "growth_for_these_energies": {"favours_the_defect": "most", "chemical_potentials_from_elements_at_0_K_eV": {"Li": -3.37, "Cd": -1.76}, "in_equilibrium_with": ["O₂ gas at 1000 K and 1 bar", "solid Li₂SO₄·H₂O from the Materials Project"]}, "unpaired_electrons": {"0": 1, "-1": 0}, "capture_of_a_carrier": {"charge_before": 0, "captures": "electron", "zero_phonon_line_eV": 2.97, "relaxation_energy_eV": 1.62, "mean_phonon_energy_meV": 84, "huang_rhys_factor": null, "classical_barrier_to_nonradiative_capture_eV": 0.28, "emission_peak_if_radiative_eV": 1.35, "emission_width_at_300_K_eV": 0.9}}, "ground_state": {"method": "r²SCAN", "program": "our DFT code", "energy_above_hull_meV_per_atom": 0, "magnetic_order": "none"}, "notes_on_the_results": {"notes": ["Aligned by the mean electrostatic potential, HSE06's valence-band top lies 0.79 eV below r²SCAN's, and its conduction-band bottom 0.43 eV above r²SCAN's, whose gap is 3.35 eV with the supercell's settings. Unless it is said below, a deep level stays put while those edges move, so its depth changes by that edge's shift.", "The formation energies and levels are from single points in our DFT code with r²SCAN, at the same k-point, on the structures that VASP relaxed: the perfect cell's and the defect's at charges of +1, 0 and −1, and also as the trapped hole distorts it. The elements' energies are our DFT code's too, as the chemical potentials are. The structures, the spins, the orbitals that decide which states count and the relaxation that follows a capture are VASP's. So are r²SCAN's own gap and band edges above, and the energy by which the perfect crystal traps a carrier, which therefore compares only roughly with the energies here.", "At the level (0/−1) the hole is localised on a single O (one with 2 Cd, 1 H and 1 Li neighbours). Its energy is taken from the orbital that it empties, in the distorted cell with that orbital filled, since r²SCAN would spread it out, and moves with the valence-band top from r²SCAN to HSE06. It isn't known whether the defect can turn positive, since no starting structure put a second hole into the first one's distortion.", "At a charge of −1, it has 5 O at 2.07 to 2.55 Å and 2 H at 2.47 to 2.55 Å, where Cd had 6 O at 2.20 to 2.41 Å and 2 H at 2.62 Å (of which 1 O is now 2.74 Å away), and lies 0.3 Å off the site. At a charge of 0 the defect has the localised hole. 88% of its orbital is on one O. The O's bond to H, of 0.97 Å, lengthens by 0.03 Å, its bond to Li, of 2.10 Å, lengthens by 0.89 Å, and its 2 bonds to Cd, of 2.18 to 2.26 Å, lengthen by between 0.10 and 0.23 Å. The O moves 0.55 Å relative to those neighbours.", "At a charge of +1 it or the atoms near it can rearrange, but the best such structure that was found didn't come out stable: it has 4 O at 1.87 to 2.09 Å and 2 H at 2.14 to 2.41 Å, where Cd had 6 O at 2.20 to 2.41 Å and 2 H at 2.62 Å (of which 2 O are now 2.59 to 3.13 Å away), and lies 0.9 Å off the site, and one H atom has moved 1.8 Å off its site, and two O have formed a bond of 1.47 Å.", "At a charge of 0 the defect can capture an electron from the conduction-band bottom, which frees 2.97 eV. The atoms then move, by 4.5 amu^½ Å in mass-weighted distance, and give 1.62 eV to phonons, so the emission peaks at 1.35 eV. Of that relaxation, 0.40 eV is the correction for the cell's size, mostly for the ions' polarisation beyond it. The motion and its forces are only those within the cell. By the forces that set off that motion, the phonons' mean energy is 84 meV, and so the Huang–Rhys factor is 19. That makes the band 0.87 eV wide at half its height in the cold, and 0.90 eV at 300 K. The two states' parabolas cross 0.28 eV up, which is the classical barrier to capture without light. Any error in HSE06's gap passes into these energies. Stiff modes rule the phonons' mean energy, and far softer ones the atoms' motion, so that Huang–Rhys factor can't be trusted. In our tests in GaN, this method's emission peaks were 0.15 to 0.9 eV too low.", "By this method a hole also traps itself in the perfect crystal, by 0.66 eV, so no more than the rest of its depth binds it to the defect.", "H₂ and O₂ are taken as no richer than at 1000 K and 1 bar, and all else is at 0 K. With the Fermi level less than 1.02 eV below the conduction-band bottom its energy is below zero, so it would form until it had pushed the Fermi level back.", "Only the nearest neighbours are listed, so longer bonds may be left out. HSE06 often makes so wide a gap too narrow, by a few tenths of an eV or, in the widest, by over 2 eV, so levels may lie further from one edge or both than is given, and one just inside the true gap may be missed. The edges' error also passes into the formation energies of charged states, and of those with a shallow or localised carrier.", "With two or more holes, this defect may have a lower structure than the search found, since two O atoms can then bond, and not every pair was tried. So the values that this is likeliest to change aren't given, and the others are for the structures that were found."]}, "run_times": {"this_property": ["Our DFT code, r²SCAN single point (22 atoms, 36 k-points): 15 s on 4 vCPUs (Intel Xeon).", "Our DFT code, HSE06 single point with band energies (22 atoms, 3×3×3 k-mesh, bands at 1 k-point): 52 s on 16 vCPUs (AMD EPYC).", "Our DFT code, r²SCAN single point with band energies (22 atoms, 75 k-points, bands at 4 k-points): 21 s on 4 vCPUs (Intel Xeon).", "Our DFT code, r²SCAN DFPT Γ-point phonons, permittivity and Born charges with their ground state (22 atoms, 36 k-points, further k-points of its own for the field's response): 46 s on 16 vCPUs (AMD EPYC).", "pydefect, finite-size charge corrections, 20 runs: 2 to 4 s each on 4 vCPUs, summing to 46 s.", "Our DFT code, r²SCAN single point, 5 runs (88 atoms, 1 k-point): from 48 s (charged cell) to 1.8 min (spin-polarised) on 4 vCPUs (Intel Xeon), summing to 6.1 min.", "Our DFT code, r²SCAN single point with band energies (22 atoms, 75 k-points, bands at 14 k-points): 55 s on 4 vCPUs (Intel Xeon).", "Its runs, timed or not, include those on the perfect crystal, and any on an element, but not those behind its hull of competing phases."]}}